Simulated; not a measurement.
{"property": "XPS core-level shifts at a defect", "host": "β-Ga₂O₃", "formula": "Ga2O3", "space_group": "C2/m", "defect": "Be on a site of Ga next to Cl on a site of O", "symbol": "Be_Ga–Cl_O(0)", "charge": 0, "series": ["Core-level shifts of Be in β-Ga₂O₃", "Core-level shifts of Cl in β-Ga₂O₃", "Core-level shifts of the host's atoms around a guest on a site of Ga next to Cl on a site of O in β-Ga₂O₃"], "method": "Every value is calculated by DFT, and not measured, in the plane-wave PAW program VASP 6.6.1. The cell has 170 sites, on a lattice from r²SCAN in our DFT code, with one mean-value k-point, a cutoff of 410 eV, a finer grid for the density than usual and the PAW files Be_GW, Cl_GW, Ga_d_GW and O. The start is the lowest state of this charge in an earlier search of many sites, shapes and spins, in r²SCAN and HSE06. Its relaxation is in the meta-GGA r²SCAN, as a closed shell. That state's bonds, charges and core levels are used to choose at most three atoms, within 5.5 Å of the defect. On that structure, r²SCAN, the screened hybrid HSE06 and the GGA PBEsol give each one's binding energy as the difference of two total energies (ΔSCF), without and with a whole core hole. Its electron leaves the cell, the valence electrons relax, and the atoms and the other core electrons are held. The hole has no spin, and there is no spin–orbit coupling. Such an energy holds a constant of the PAW file, so only its shift is given, from a reference in the same supercell. Our own code aligns each cell with the perfect one by its far atoms' core levels, and takes out the potential of a charged defect's images, as Kumagai and Oba's point charges (Phys. Rev. B 89, 195205) in the crystal's calculated static permittivity. Bader charges are from critic2, with the smooth valence density summed in the whole density's basins, so they can differ from all-electron ones. The warm-ups start from neutral atoms' density, which in a charged cell draws a harmless warning from VASP's mixer (BRMIX).", "definitions": "A positive shift is to a higher binding energy. It's that between two peaks of one sample, with one Fermi level, in the limit of few defects. A defect that moves the Fermi level also moves all the peaks together, which isn't counted. A charged defect's own potential is counted, with no screening by free carriers or by a nearby defect of the other sign. The initial-state part is from the Kohn–Sham core level in the ground state, and the screening part is the rest, which is negative where the electrons screen the hole better than at the reference. The final state is the one that an SCF with a closed shell reached, and there are no satellites, widths or intensities. Few atoms lie beside a dilute defect, so a shift doesn't show that its peak could be seen. A small v is a vacancy.", "lab_check": "This method missed its lab check, whose mark was a mean miss of 25%. On 36 shifts of a host's atom with one or two known bonds changed, r²SCAN's mean miss was 0.63 eV, or 56% of the measured shifts' mean size (59% in HSE06 and 52% in PBEsol). Of the 34 that were measured at 0.3 eV or more, it gave 33 the right sign and 1 almost no shift, but it gave the smaller shift of Si–H in silicon the wrong sign. All are lines of O, C, Si, Ge or As, so no metal's line was checked, and none was measured at a lone defect in a bulk crystal. They are of the same bond at a surface, at an interface or in a film, where its strain, screening and charge differ. Our shift was too large in 13 of the 14 where our defect was charged (mostly O–H), and too small in 15 of the 22 where it was neutral. On 6 shifts between two forms of a guest, mostly in heavily doped or implanted samples, r²SCAN's mean miss was 2.55 eV (89%), with every sign right. Most of that miss is from two shifts in SiO₂ between forms of opposite charge, which it made about 2.5 times too large.", "known_error": "In our tests in r²SCAN, a cell about twice as large moved 35 shifts at 16 charged defects by a mean 0.02 eV (1.5% of their mean size) and at most 0.08, and 12 shifts at 6 neutral ones by a mean 0.04 eV (6%) and at most 0.15, at a deep defect in silicon. A cutoff of 600 eV with harder PAW files for the light elements moved 20 shifts by a mean 0.01 eV (0.7%). Like atoms' core levels in the perfect cells differ by up to 0.04 eV, and mostly by under 0.01, so a shift of under 0.1 eV means little. Searching 61 defects again, with three times the random moves, found a lower state at 7 of their 183 stable charges (4%).", "notes": ["For Be 1s, r²SCAN's initial-state shifts are rough, and so are its screening parts. The whole shifts aren't affected."], "lines": [{"line": "Be 1s", "atom": "Be1", "which": "the defect's own Be", "neighbours_in_r²SCAN": "3 O at 1.59 to 1.63 Å and 1 Cl at 2.21 Å", "Bader_charge_in_r²SCAN_e": 1.73, "against": "the line of Be_Ga(-1) in the same crystal", "shift_eV": {"r²SCAN": 0.56, "HSE06": 0.57, "PBEsol": 0.52}, "agreement_between_methods": "The three methods agree on the sign. They span 0.05 eV, or 9% of their mean size.", "parts_in_r²SCAN_eV": {"initial_state": 0.54, "screening": 0.02}, "alignment_and_images_included_in_r²SCAN_eV": 0.36, "reference_sites_in_r²SCAN": [{"neighbours": "4 O at 1.65 to 1.83 Å", "Bader_charge_e": 1.74}]}, {"line": "Cl 2p", "atom": "Cl2", "which": "the defect's own Cl", "neighbours_in_r²SCAN": "1 Be at 2.21 Å, 2 Ga at 2.35 Å and 2 O at 2.86 to 2.87 Å", "Bader_charge_in_r²SCAN_e": -0.69, "against": "the line of Cl_O(+1) in the same crystal", "shift_eV": {"r²SCAN": -0.86, "HSE06": -0.88, "PBEsol": -0.81}, "agreement_between_methods": "The three methods agree on the sign. They span 0.07 eV, or 8% of their mean size.", "parts_in_r²SCAN_eV": {"initial_state": -0.9, "screening": 0.04}, "alignment_and_images_included_in_r²SCAN_eV": -0.35, "reference_sites_in_r²SCAN": [{"neighbours": "3 Ga at 2.27 to 2.39 Å and 5 O at 2.84 to 2.88 Å", "Bader_charge_e": -0.63}]}, {"line": "O 1s", "atom": "O5", "which": "the O whose bonds the defect changes most, or one of several such, which is on or near a site of its own, 1.6 Å from the nearest part of the defect", "neighbours_in_r²SCAN": "1 Be at 1.63 Å and 3 Ga at 2.04 to 2.06 Å", "Bader_charge_in_r²SCAN_e": -1.44, "against": "the line of O on the same kind of site in the perfect crystal", "shift_eV": {"r²SCAN": -0.37, "HSE06": -0.39, "PBEsol": -0.36}, "shift_from_the_mean_line_of_all_its_sites_eV": {"r²SCAN": -0.27, "HSE06": -0.28, "PBEsol": -0.25}, "agreement_between_methods": "The three methods agree on the sign. They span 0.03 eV, or 8% of their mean size.", "parts_in_r²SCAN_eV": {"initial_state": -0.51, "screening": 0.14}, "alignment_and_images_included_in_r²SCAN_eV": 0.01, "reference_sites_in_r²SCAN": [{"is_this_atom's": true, "share": 0.33, "neighbours": "4 Ga at 1.87 to 2.08 Å", "Bader_charge_e": -1.31, "shift_from_the_mean_eV": 0.1}, {"share": 0.33, "neighbours": "3 Ga at 1.84 to 1.94 Å", "Bader_charge_e": -1.3, "shift_from_the_mean_eV": 0.12}, {"share": 0.33, "neighbours": "3 Ga at 1.84 to 1.94 Å", "Bader_charge_e": -1.3, "shift_from_the_mean_eV": -0.22}]}], "structure_in_r²SCAN": {"shape": "One Be lies 0.53 Å from a 4-fold site of Ga, with 3 O at 1.59 to 1.63 Å and 1 Cl at 2.21 Å. One Cl lies 0.35 Å from a 3-fold site of O, with 1 Be at 2.21 Å, 2 Ga at 2.35 Å and 8 O at 2.86 to 2.92 Å. Those two atoms are 2.21 Å apart. The site of Ga that holds Be is of kind 1 of 2, which has 4 O at 1.84 to 1.87 Å in the perfect crystal. The site of O that holds Cl is of kind 3 of 3, which has 3 Ga at 1.84 to 1.94 Å in the perfect crystal.", "largest_force_eV_per_Å": 0.02, "triplet_above_the_closed_shell_at_this_structure_and_k_point_eV": 3.61, "nearest_and_most_shifted_atoms": {"columns": "atom, x, y and z (Å from the defect's middle), Bader charge (e), and initial-state shift (eV; Be 1s, Cl 2p, Ga 2p and O 1s) from its own site in the perfect crystal, or for one of the defect's own atoms from its reference", "rows": ["Be1 0.434 -0.001 1.018 +1.73 +0.54", "Cl2 -0.434 0.001 -1.018 -0.69 -0.90", "O3 1.232 -1.375 0.895 -1.42 -0.48", "O4 1.233 1.372 0.895 -1.42 -0.48", "O5 -0.961 -0.003 1.854 -1.44 -0.51", "Ga6 0.215 -1.643 -2.559 +1.96 +0.41", "Ga7 0.213 1.645 -2.569 +1.96 +0.41", "O8 -2.636 1.533 -0.031 -1.29 -0.08", "O9 -2.637 -1.540 -0.028 -1.29 -0.08", "O10 0.343 0.002 -3.811 -1.30 +0.31", "O11 -1.716 -1.548 -3.134 -1.31 +0.10", "O12 -1.720 1.547 -3.141 -1.31 +0.10", "Ga13 0.301 -2.916 0.512 +1.91 -0.03", "Ga14 0.302 2.913 0.505 +1.91 -0.03", "O15 0.695 1.514 3.608 -1.30 -0.07", "O16 0.693 -1.526 3.604 -1.30 -0.08", "O17 0.346 -3.078 -3.867 -1.31 +0.19", "O18 0.341 3.081 -3.878 -1.31 +0.19"]}, "references": {"Be_Ga(-1)": "One Be lies on a 4-fold site of Ga, with 4 O at 1.65 to 1.83 Å. The site of Ga that holds Be is of kind 1 of 2, which has 4 O at 1.84 to 1.87 Å in the perfect crystal.", "Cl_O(+1)": "One Cl lies 0.37 Å from a 3-fold site of O, with 3 Ga at 2.27 to 2.39 Å and 5 O at 2.84 to 2.88 Å. The site of O that holds Cl is of kind 3 of 3, which has 3 Ga at 1.84 to 1.94 Å in the perfect crystal."}, "primitive_cell_Å": ["0.0000 3.0398 0.0000", "-1.3888 0.0000 5.6410", "6.1283 -1.5199 0.0022"], "supercell_matrix": [[-2, -2, -1], [-4, 1, 0], [1, -1, -2]], "nearest_image_Å": 12.6}, "run_times": ["r²SCAN relaxation in VASP, with core levels and a triplet's single point, 3 runs (170 atoms): 1,159 to 2,026 s each on 16 vCPUs (AMD EPYC, Intel Xeon).", "r²SCAN relaxation of the perfect cell in VASP, with core levels (170 atoms): 1,010 s on 16 vCPUs (AMD EPYC).", "r²SCAN single point in VASP, and its Bader charges in critic2, 4 runs (170 atoms): 411 to 708 s each on 16 vCPUs (AMD EPYC).", "r²SCAN single points without a core hole and with each, in VASP, from a semilocal warm-up, 4 runs (170 atoms): 544 to 2,065 s each on 16 vCPUs (AMD EPYC).", "HSE06 single point without a core hole, in VASP, from a semilocal warm-up, 4 runs (170 atoms): 2,408 to 3,695 s each on 16 vCPUs (AMD EPYC, Intel Xeon).", "HSE06 single point with a core hole, in VASP, from a semilocal warm-up, 8 runs (170 atoms): 2,647 to 4,122 s each on 16 vCPUs (AMD EPYC, Intel Xeon).", "PBEsol single points without a core hole and with each, in VASP, from a semilocal warm-up, 4 runs (170 atoms): 425 to 981 s each on 16 vCPUs (AMD EPYC).", "PBEsol single point without a core hole, in VASP, from a semilocal warm-up (170 atoms): 371 s on 16 vCPUs (AMD EPYC)."]}